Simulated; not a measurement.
{"formula": "Ti2Mn2Ir2AlSi", "space_group": "P-4m2", "property": "magnetocrystalline anisotropy and orbital moments", "method": {"name": "r²SCAN with spin–orbit coupling, in the projected form, by second variation, summed by tetrahedra", "program": "dft", "known_error": "On 20 ferromagnetic metals in our tests, given their measured structures and orders, it had the measured easy direction for 16 and the anisotropy constant within a factor of two for 10, but another order can reverse its sign. r²SCAN has no unique form for spins that can tilt. On 60 random magnets with small cells, in the DFT code but with smearing, older PAW data and coarser k-meshes, the spin–orbit part in its multicollinear form, which we trust less, differed from the projected form's by a median of 21%, and had the other sign for 6. In the projected form, second variation came within 10% of self-consistent runs for 56 of the 58 of those that had both."}, "notes": ["With so heavy an element, second variation can be a third off a self-consistent result.", "The anisotropy is for 0 K, and includes the dipolar energy. We haven't tested the orbital moments against measurements.", "An element's sites are numbered as they come in the structure.", "The remaining notes are on the crystal's structure and ground state.", "r²SCAN can give a metal moments that are too large, or that the real one lacks, and can choose the wrong order."], "caution": "The crystal's structure or ground state is in some doubt; see the notes after the results.", "values": {"anisotropy_constant_MJ_per_m3": 0.25, "anisotropy_energy_meV_per_magnetic_atom": 0.33, "easy_axis": "b", "hard_axis": "a", "direction_is_clear_of_the_k_point_error": true, "spin_magnetisation_T": 0.11, "orbital_moments_μB": {"spins along b": {"Ti1": -0.004, "Ti2": -0.001, "Mn": 0.015, "Ir": 0.003}, "spins along c": {"Ti1": -0.001, "Ti2": -0.002, "Mn": 0.02, "Ir": -0.001}}}, "structure": {"cell": {"a": 4.196, "c": 5.98}, "sites": [["Ti", "1a", 0, 0, 0], ["Ti", "1c", 0.5, 0.5, 0.5], ["Mn", "2g", 0, 0.5, 0.2554], ["Ir", "2g", 0, 0.5, 0.7463], ["Al", "1b", 0.5, 0.5, 0], ["Si", "1d", 0, 0, 0.5]], "relaxed_in": "r²SCAN", "starting_structure": "a calculated one from the Open Quantum Materials Database"}, "ground_state": {"method": "r²SCAN", "program": "dft", "energy_above_hull_meV_per_atom": 67, "magnetic_order": "ferromagnetic"}, "notes_on_the_results": {"notes": ["Spin–orbit coupling is added to the collinear state by second variation. In r²SCAN the spin moments within atomic spheres are Ti1 −0.03 and −0.12; Mn 2.53, −0.05 and −0.22 μB.", "The easiest direction is b. Spins along c cost 0.333 meV per magnetic atom more, and along a, the hardest, 0.588. The barrier between the first two is K = 0.253 MJ/m³, to within about 0.021 from the k-points and how they are summed. The order has less symmetry than the crystal, and these directions are for one of its domains.", "In meV per magnetic atom, the energy along c less that along b is made of +0.331 from spin–orbit coupling in second variation with smearing, +0.000 from removing the smearing and +0.001 from the dipolar fields between the atoms (without a sample's shape). Half the change in each element's spin–orbit energy is Ti +0.053, Mn +0.346, Ir −0.030, Al +0.000, Si +0.004. That splits what two elements cause together equally between them, and would add up to the first part if second order were exact.", "Orbital moments are means over a site's atoms, projected on orthogonalised (Löwdin) atomic orbitals, in second variation, and positive where parallel to the atom's spin.", "The anisotropy field 2|K|/M would be 5.8 T and the hardness 5.14, but no field, magnetic hardness or energy product is given as a value where μ₀M is under 0.2 T.", "The dipolar part is summed over the spin density of the run without spin–orbit coupling. It leaves out each atom's field on itself, taking an atom to be all the points that lie nearest to it. With touching spheres as the atoms, it would be +0.002 meV per magnetic atom, in place of +0.001.", "In its projected form, r²SCAN sees the spin density only along the direction that is being tested, so a tilt of the spins away from that direction has no exchange field.", "The finest k-mesh has 6,075 points. The directions' energies are summed on it by tetrahedra, which have no smearing but converge more slowly with the k-mesh. The density, the spin and orbital moments and the elements' shares have a Gaussian smearing of 0.1 eV. The PAW data and the cutoff, of 627 eV, are the defaults of the DFT code.", "The remaining notes are on the crystal's structure and ground state.", "In its magnetic order, a distortion strains the crystal by up to 0.2% and shifts atoms by up to 0.08 Å, which is averaged out in the structure that is given."]}, "run_times": {"this_property": ["r²SCAN single point (16 atoms, 225 k-points, spin-polarised): 49 s on 8 vCPUs (Intel Xeon).", "NumPy and SciPy, dipolar sum over the spin density: 6 s on 8 vCPUs (Intel Xeon).", "r²SCAN single point with force-theorem magnetic anisotropy, continued from the converged state, 2 runs (16 atoms, 225 k-points, spin-polarised): 9.3 min (1,800-point k-mesh for the non-self-consistent bands) and 25 min (6,075-point k-mesh for the non-self-consistent bands) on 8 vCPUs (Intel Xeon).", "Together these used 4.7 vCPU-hours."]}}